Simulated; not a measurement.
{"formula": "Ca2CrO4Cl", "space_group": "Pbcm", "property": "refractive index and optical absorption", "method": {"name": "r²SCAN+U by independent particles, moved to HSE06's gap, without excitons, local fields, phonons or spin–orbit coupling", "program": "dft", "known_error": "We have no test on magnets, and in our tests on 54 other crystals with direct gaps over 1.2 eV, it missed the refractive index measured below the gap by 3% on average."}, "notes": ["HSE06 can hold up moments and open a false gap in a compound that is really a metal, as many with one d electron or a mixed valence are.", "The onsets share the error of HSE06's gap. In our tests on 44 magnetic insulators of 3d metals, HSE06 missed the measured gap, mostly an edge of absorption, by 0.7 eV on average, and was usually too wide.", "Coordinates of k are in the reciprocal axes of the conventional cell.", "The remaining notes are on the crystal's structure and ground state.", "r²SCAN+U can choose the wrong magnetic order, or give one to a crystal that really has none."], "caution": "Some of these results are doubtful; see the notes after them.", "structure": {"cell": {"a": 6.238, "b": 7.099, "c": 10.962}, "sites": [["Ca", "4c", 0.1192, 0.25, 0], ["Ca", "4d", 0.3602, 0.5294, 0.25], ["Cr", "4c", 0.6227, 0.25, 0], ["Cl", "4d", 0.0254, 0.8261, 0.25], ["O", "8e", 0.2104, 0.5693, 0.0333], ["O", "8e", 0.4565, 0.2368, 0.6227]], "relaxed_in": "r²SCAN+U (U = 1 eV on Cr)", "starting_structure": "a measured one from the Crystallography Open Database"}, "values": {"refractive_index_at_long_wavelengths": 1.89, "electronic_permittivity": 3.57, "refractive_index_at_589_nm": 1.94, "refractive_index_at_589_nm_by_polarisation": {"along a": 1.96, "along b": 1.92, "along c": 1.94}, "birefringence_at_long_wavelengths": 0.04, "birefringence_at_589_nm": 0.035, "abbe_number": null, "onset_of_direct_absorption_at_1_per_μm_eV": 2.56, "onset_above_band_gap_eV": 0.27, "onset_of_direct_absorption_at_10_per_μm_eV": 4.58, "direct_absorption_at_589_nm_per_μm": 0, "efficiency_of_an_ideal_solar_cell_0.5_μm_thick_by_direct_absorption_percent": 5.6}, "ground_state": {"method": "r²SCAN+U", "program": "dft", "energy_above_hull_meV_per_atom": 0, "magnetic_order": "ferromagnetic", "kind_of_order_is_decided_in_this_method": false}, "notes_on_the_results": {"notes": ["Every transition is moved up by 1.76 eV, which makes the least direct gap 2.35 eV, as in HSE06. The band gap in HSE06 is 2.29 eV, and without phonons nothing is absorbed between the two.", "The transition across r²SCAN+U's least direct gap, at a point near k = (0.33, 0, 0), is forbidden or nearly so: its Kane energy 2|p|²/m is under 0.01 eV. No transition at that point up to 3.0 eV higher has a mean Kane energy of 1 eV.", "Some polarisation reaches 1 per μm at 2.55 eV, and at 2.69 eV all of them do, a spread of 0.15 eV. By axis, it is first reached at 2.55 eV along a, 2.55 eV along b and 2.69 eV along c.", "Up to 9 eV, the mean ε₂, smoothed by 0.1 eV, has 5 peaks, of which the lowest in energy and the most prominent are 0.22 at 2.7 eV, 1.3 at 5.6 eV, 4.3 at 7.1 eV and 4.3 at 8.7 eV.", "The mean index rises by 0.0908 from 656 to 486 nm, for an Abbe number of 10.3, which doesn't count, since the crystal absorbs at or near those wavelengths.", "Sunlight (AM1.5G) offers 9.2 mA/cm² above the band gap of 2.29 eV, of which a film 500 nm thick on a mirror, with no reflection at its front, absorbs 3.1 by direct transitions. With only the radiative loss of a perfect absorber with that gap, a film's efficiency would be 5.6%. That is as uncertain as the absorption near the edge.", "The shift exceeds the gap that it corrects, so the strength of the absorption near the edge is uncertain. Where that absorption is strong, the index is uncertain too, even at long wavelengths. In a magnet one shift for all transitions is crude, and those within an ion's own shell, which colour many such crystals, are missing.", "The remaining notes are on the crystal's structure and ground state.", "The magnetic order is undecided, since the lowest states are too close to rank with confidence.", "The gap depends on the order: in r²SCAN+U and on the same k-points, another state, with opposed spins and no net moment, has a gap that is 0.06 eV wider.", "In our tests on oxides of tetravalent or pentavalent Cr, so narrow a gap in r²SCAN with a U was typically a quarter of HSE06's. So it may be several times too narrow, though the only one that we could set against measurement was too wide."]}, "run_times": {"this_property": ["HSE06 single point with band energies (32 atoms, 18 k-points, bands at 6 k-points, spin-polarised): 62 s on 16 vCPUs (AMD EPYC).", "r²SCAN+U single point with independent-particle optics (32 atoms, 100 k-points, 50-point k-mesh for the optics, 293 bands, k·p interpolation between the k-points, spin-polarised): 2.0 min on 16 vCPUs (AMD EPYC).", "r²SCAN+U single point with independent-particle optics (32 atoms, 100 k-points, 1 k-point for the optics, 102 empty bands, spin-polarised): 90 s on 16 vCPUs (AMD EPYC).", "Together these used 72 vCPU-minutes."]}}